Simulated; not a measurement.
{"material": "LuRuB4", "space_group": "Pbam (55)", "method": "Plane-wave PAW DFT in our DFT code, on a perfect, fully ordered crystal, which may really be disordered, or stable only at another pressure or temperature. The main method, r²SCAN, relaxed it at 0 K within its space group, and searched its primitive cell for a lower electronic or magnetic state. Its Fermi surface is in r²SCAN, PBEsol, LAK (the meta-GGA of Lebeda, Aschebrock and Kümmel), HSE06 and r²SCAN with spin–orbit coupling, all from that structure and any moments, with no further search. Spin–orbit coupling is left out unless it's named. The interpolated bands were cut into sheets at a row of energies, for a thermal mean at 295 K, and Chambers's formula was summed over the electrons' semiclassical orbits on them, without magnetic breakdown. Except in any section on phonons, the scattering isn't calculated. Every state is assumed to have either the same mean free path λ or the same relaxation time, whose size then cancels from the weak-field Hall coefficient.", "definitions": "The Hall tensor R is that of E = (R B) × J, and is negative for electrons. Its mean is a third of its trace. The Hall density is 1/|eR|, from that mean, and counts the carriers only for a single round pocket. ρλ is the resistivity times an equal path, and its mean is that of the mean conductivity. The Hall mobility is the size of the mean R over the mean resistivity, so in an anisotropic metal it mixes directions. It's left out where the anisotropy is extreme, or puts it above the mobility for every choice of axes. The ballistic conductance is per area of the named plane. x lies along a, y in the plane of a and b, and z at right angles to both.", "tests": "Our tests, as shares of a Hall tensor's largest component (or of 0.5e-10 m³/C, if that is more), for assumed scattering: in the main method, finer meshes and sheets moved about 4,000 metals' tensors at 0 K by a median 0.3%, about one in 100 by over 10%, and the worst by 56%. Our own sum over the triangles stands in for the orbits where the usual sheets failed, where ρλ differs over tenfold between directions, or where the tensors at 0 and 295 K lie very far apart. In PBEsol, VASP with BoltzTraP2 repeated 131 cells of up to 8 atoms within a median 2.5% for equal paths and 5% for equal times, though a tenth were over about 20% off, and the worst 73%. The finer settings moved the mean transverse magnetoresistance at 100 T nm by a median 0.3% of itself and up to 20%, where it's over 0.001%. HSE06's k-mesh is twice as coarse as the others', and neither it nor the phonons' meshes were tested.", "lab_check": "Our Hall coefficients missed their lab check, which was fixed beforehand for equal paths. In 15 nonmagnetic compounds at room temperature, two of them silicides and none an aluminide, the main method's differed from the measured ones by a median 59%, with one sign wrong, and 5 of 14 elements' signs were wrong too. For equal times the compounds' differed by 57%, with no sign wrong. With the phonons' own scattering they differed by 39%, with no sign wrong, in the 14 that gave a value. Most of the measurements are of films or were read off figures, and three doubtful ones were left out. Other studies of three of our worst misses, which we looked for only afterwards, differ from those used by up to tenfold and lie nearer to ours, so these figures may overstate our errors up to twofold.", "series": ["Crystals in Pbam with 4+4+4+4 B, 4 Lu and 4 X in the primitive cell: Hall coefficients"], "with_the_phonons'_scattering": "Its phonons weren't calculated, so its stability is unchecked too.", "Hall_coefficient_at_295_K_for_assumed_scattering_1e-10_m3_C": {"r²SCAN": {"equal_mean_free_paths": {"field along a": -5.82, "field along b": -7.31, "field along c": -5.11, "mean": -6.08}, "equal_relaxation_times": {"field along a": -4.2, "field along b": -4.67, "field along c": -9.12, "mean": -6.0}}, "PBEsol": {"equal_mean_free_paths": {"field along a": -6.01, "field along b": -7.33, "field along c": -7.59, "mean": -6.98}, "equal_relaxation_times": {"field along a": -4.11, "field along b": -4.53, "field along c": -10.7, "mean": -6.46}}, "LAK": {"equal_mean_free_paths": {"field along a": -5.34, "field along b": -8.27, "field along c": -5.56, "mean": -6.39}, "equal_relaxation_times": {"field along a": -3.7, "field along b": -5.18, "field along c": -9.77, "mean": -6.22}}, "HSE06": {"equal_mean_free_paths": {"field along a": -4.81, "field along b": -11.0, "field along c": -5.75, "mean": -7.17}, "equal_relaxation_times": {"field along a": -1.91, "field along b": -6.91, "field along c": -10.8, "mean": -6.54}}, "r²SCAN with spin–orbit coupling": {"equal_mean_free_paths": {"field along a": -5.59, "field along b": -7.05, "field along c": -5.67, "mean": -6.1}, "equal_relaxation_times": {"field along a": -4.1, "field along b": -4.26, "field along c": -9.88, "mean": -6.08}}}, "its_mean_for_equal_paths": {"sign": "All 5 methods with a value have it negative, though they share that assumption.", "range_across_methods_1e-10_m3_C": 1.09, "as_percent_of_their_mean_size": 17.0}, "from_that_mean": {"r²SCAN": {"sign": "as of electrons", "Hall_density_1e22_per_cm3": 1.03, "Hall_density_per_atom": 0.101, "Hall_mobility_for_each_nm_of_path_cm2_V_s": 2.06}, "PBEsol": {"sign": "as of electrons", "Hall_density_1e22_per_cm3": 0.895, "Hall_density_per_atom": 0.0876, "Hall_mobility_for_each_nm_of_path_cm2_V_s": 2.6}, "LAK": {"sign": "as of electrons", "Hall_density_1e22_per_cm3": 0.976, "Hall_density_per_atom": 0.0956, "Hall_mobility_for_each_nm_of_path_cm2_V_s": 2.05}, "HSE06": {"sign": "as of electrons", "Hall_density_1e22_per_cm3": 0.87, "Hall_density_per_atom": 0.0852, "Hall_mobility_for_each_nm_of_path_cm2_V_s": 1.95}, "r²SCAN with spin–orbit coupling": {"sign": "as of electrons", "Hall_density_1e22_per_cm3": 1.02, "Hall_density_per_atom": 0.1, "Hall_mobility_for_each_nm_of_path_cm2_V_s": 2.04}}, "by_band_in_r²SCAN_for_equal_paths": {"about": "The bands near the Fermi level, upwards in energy, but for those with next to no part. Two that a screw axis sticks together on a face of the zone count as one.", "bands": [{"percent_of_the_conductivity": 42.1, "part_of_the_mean_Hall_coefficient_1e-10_m3_C": 4.28}, {"percent_of_the_conductivity": 57.9, "part_of_the_mean_Hall_coefficient_1e-10_m3_C": -10.4}]}, "magnetoresistance": {"about": "The rise of the resistivity in a field, in % and to no finer than 0.001, for equal paths. It depends only on the field times the path. A mean is over fields and currents along x, y and z. These values have no lab check.", "transverse_mean": {"r²SCAN": {"100 T nm": 1.1, "1000 T nm": 38.0}, "PBEsol": {"100 T nm": 1.5, "1000 T nm": 42.0}, "LAK": {"100 T nm": 1.1, "1000 T nm": 38.0}, "HSE06": {"100 T nm": 1.1, "1000 T nm": 39.0}, "r²SCAN with spin–orbit coupling": {"100 T nm": 1.9, "1000 T nm": 47.0}}, "longitudinal_mean": {"r²SCAN": {"100 T nm": 0.29, "1000 T nm": 7.2}, "PBEsol": {"100 T nm": 0.44, "1000 T nm": 8.9}, "LAK": {"100 T nm": 0.25, "1000 T nm": 6.4}, "HSE06": {"100 T nm": 0.29, "1000 T nm": 5.5}, "r²SCAN with spin–orbit coupling": {"100 T nm": 0.26, "1000 T nm": 5.2}}, "in_r²SCAN_at_100_T_nm": {"field along x": {"current along x": 0.16, "current along y": 0.84, "current along z": 0.67}, "field along y": {"current along x": 0.86, "current along y": 0.36, "current along z": 1.3}, "field along z": {"current along x": 0.81, "current along y": 2.3, "current along z": 0.34}}}, "Fermi_surface": {"r²SCAN": {"rho_lambda_1e-16_ohm_m2": {"along a": 26.4, "along b": 29.1, "along c": 34.0, "mean": 29.5}, "mean_speed_1e5_m_s": 5.03, "ballistic_conductance_1e15_S_m2": {"(001)": 0.225, "(100)": 0.269, "(010)": 0.254, "(110)": 0.27, "(101)": 0.247, "(011)": 0.233, "(111)": 0.247}}, "PBEsol": {"rho_lambda_1e-16_ohm_m2": {"along a": 24.4, "along b": 25.9, "along c": 31.0, "mean": 26.8}, "mean_speed_1e5_m_s": 4.69, "ballistic_conductance_1e15_S_m2": {"(001)": 0.247, "(100)": 0.293, "(010)": 0.286, "(110)": 0.295, "(101)": 0.27, "(011)": 0.255, "(111)": 0.272}}, "LAK": {"rho_lambda_1e-16_ohm_m2": {"along a": 27.4, "along b": 31.6, "along c": 35.8, "mean": 31.3}, "mean_speed_1e5_m_s": 5.1, "ballistic_conductance_1e15_S_m2": {"(001)": 0.214, "(100)": 0.256, "(010)": 0.235, "(110)": 0.258, "(101)": 0.235, "(011)": 0.221, "(111)": 0.234}}, "HSE06": {"rho_lambda_1e-16_ohm_m2": {"along a": 32.0, "along b": 39.6, "along c": 39.8, "mean": 36.7}, "mean_speed_1e5_m_s": 5.75, "ballistic_conductance_1e15_S_m2": {"(001)": 0.191, "(100)": 0.218, "(010)": 0.188, "(110)": 0.22, "(101)": 0.203, "(011)": 0.194, "(111)": 0.202}}, "r²SCAN with spin–orbit coupling": {"rho_lambda_1e-16_ohm_m2": {"along a": 26.8, "along b": 30.0, "along c": 34.0, "mean": 30.0}, "mean_speed_1e5_m_s": 4.95, "ballistic_conductance_1e15_S_m2": {"(001)": 0.223, "(100)": 0.265, "(010)": 0.248, "(110)": 0.266, "(101)": 0.246, "(011)": 0.231, "(111)": 0.245}}}, "at_0_K": {"Hall_coefficient_1e-10_m3_C": {"r²SCAN": {"equal_mean_free_paths": {"field along a": -5.49, "field along b": -7.04, "field along c": -3.81, "mean": -5.45}, "equal_relaxation_times": {"field along a": -4.19, "field along b": -4.62, "field along c": -8.78, "mean": -5.86}}}, "largest_change_of_a_component_with_finer_meshes_and_sheets_in_r²SCAN": {"equal_mean_free_paths": {"1e-10_m3_C": 0.009, "percent_of_the_largest_component": 0.1}, "equal_relaxation_times": {"1e-10_m3_C": 0.016, "percent_of_the_largest_component": 0.2}}}, "copper_calculated_likewise": {"Hall_coefficient_at_295_K_1e-10_m3_C": {"with_the_phonons'_scattering": {"r²SCAN": -0.399, "PBEsol": -0.389, "RPBE": -0.477}, "equal_mean_free_paths": {"r²SCAN": -0.357, "PBEsol": -0.358, "LAK": -0.35, "HSE06": -0.375}, "equal_relaxation_times": {"r²SCAN": -0.452, "PBEsol": -0.453, "LAK": -0.444, "HSE06": -0.472}}, "transverse_magnetoresistance_at_100_T_nm_percent": {"r²SCAN": 0.027, "PBEsol": 0.027, "LAK": 0.027, "HSE06": 0.028}}, "structure_in_r²SCAN": {"conventional_cell": {"lengths_A": [5.8943, 11.3918, 3.4997], "angles_deg": [90.0, 90.0, 90.0]}, "primitive_vectors_A": [[5.8943, 0.0, 0.0], [0.0, 11.3918, 0.0], [0.0, 0.0, 3.4997]], "fractional_sites": [["Lu", 0.1292, 0.1498, 0.0], ["Lu", 0.8708, 0.8502, 0.0], ["Lu", 0.3708, 0.6498, 0.0], ["Lu", 0.6292, 0.3502, 0.0], ["Ru", 0.1411, 0.4069, 0.0], ["Ru", 0.8589, 0.5931, 0.0], ["Ru", 0.3589, 0.9069, 0.0], ["Ru", 0.6411, 0.0931, 0.0], ["B", 0.0235, 0.6928, 0.5], ["B", 0.9765, 0.3072, 0.5], ["B", 0.4765, 0.1928, 0.5], ["B", 0.5235, 0.8072, 0.5], ["B", 0.1131, 0.5475, 0.5], ["B", 0.8869, 0.4525, 0.5], ["B", 0.3869, 0.0475, 0.5], ["B", 0.6131, 0.9525, 0.5], ["B", 0.1348, 0.9702, 0.5], ["B", 0.8652, 0.0298, 0.5], ["B", 0.3652, 0.4702, 0.5], ["B", 0.6348, 0.5298, 0.5], ["B", 0.2085, 0.814, 0.5], ["B", 0.7915, 0.186, 0.5], ["B", 0.2915, 0.314, 0.5], ["B", 0.7085, 0.686, 0.5]]}, "run_times": ["r²SCAN relaxation of the crystal, with a search for lower electronic states, in our DFT code (24 atoms): 655 s on 32 vCPUs (Intel Xeon).", "r²SCAN Fermi sheets at 295 K, with their orbits in a magnetic field, in our DFT code (24 atoms): 486 s on 16 vCPUs (Intel Xeon).", "r²SCAN Fermi sheets at 0 K, with their orbits in a magnetic field, in our DFT code, 2 runs (24 atoms): 136 to 150 s each on 16 vCPUs (Intel Xeon).", "PBEsol Fermi sheets at 295 K, with their orbits in a magnetic field, in our DFT code (24 atoms): 326 s on 16 vCPUs (Intel Xeon).", "LAK Fermi sheets at 295 K, with their orbits in a magnetic field, in our DFT code (24 atoms): 243 s on 16 vCPUs (AMD EPYC).", "HSE06 Fermi sheets at 295 K, with their orbits in a magnetic field, in our DFT code (24 atoms): 576 s on 16 vCPUs (Intel Xeon).", "r²SCAN with spin–orbit coupling Fermi sheets at 295 K, with their orbits in a magnetic field, in our DFT code (24 atoms): 1,004 s on 16 vCPUs (Intel Xeon)."]}